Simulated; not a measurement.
{"material": "amorphous SiO₂/largely crystalline HfO₂ with an oxide layer of 75% Ca and 25% Sr", "family": "dipole layers between amorphous silica and largely crystalline hafnia", "design": {"dopant": "Sr", "codopant": "Ca", "share": 75}, "added_cations_1e14_per_cm2": {"Ca": 5.44, "Sr": 1.81}, "method": "Learned potentials made this structure. NEP89 quenched the two films, and PET-MAD relaxed them, and then, with every mass set to 25 u, melted the middle of the stack at 5000 K, held it at 3200 K for 4.5 ps, cooled it to 1400 K in 9 ps and then to 100 K, and relaxed it. r²SCAN at 500 eV (PAW, Γ point, dipole correction) then relaxed it for up to 12 steps, towards 0.12 eV/Å. Atoms tagged 0 stayed where the potentials put them, and those tagged 2 moved as one body. The undoped stacks' and crystalline oxides' values were calculated beforehand in the DFT code, with the same PAW files. A threshold shift is the vacuum step of a blank, which is the same stack with a layer of HfO₂, less this stack's.", "check_against_measurements": "This method missed its check: for six elements, differences between mean shifts were 0.32 V off, where 0.25 was allowed and predicting no change gives 0.44. That supports a large change's direction, and not its size. The other quantities are unchecked. No measured shift was compared for Ca. Measured with Sr alone, in other stacks: the most negative of five caps of unknown dose (Kirsch et al., Applied Physics Letters, 2008), whose shifts were 0.25 to 0.6 V in size (Sivasubramani et al., VLSI Symposium 2007).", "limits": "There is no silicon channel, gate metal or fixed charge, and the layer was put at the interface by hand. The potentials have no explicit long-range electrostatics. PET-MAD's energies favour large dipoles more than r²SCAN's do, so it probably exaggerates differences between layers. The slab's free faces can set its gap. The melt's height is fixed by an assumed volume for each oxide, which the added thickness mostly repeats.", "note": "This is one small glass. Its step scatters from glass to glass by 0.6 to 1.2 V, depending on the layer, so only the mean of many is a prediction. A state's shares are as the DFT code divides it among the atoms, and another division would give other shares.", "zero_of_the_shifts": "The blank only adds HfO₂ to HfO₂, which should shift nothing, yet its vacuum step lies 0.26 ± 0.05 V from that of the stack with no layer, for an unknown cause. So the zero of these shifts is unsure by about that much, and those from the blank were mostly more negative than the measured ones.", "threshold_shift_of_all_cells_V": {"mean": -0.994, "standard_error": 0.088, "cells": 128, "mean_from_the_stack_with_no_layer": -0.729}, "r2SCAN": {"vacuum_step_hafnia_less_silica_eV": -0.757, "slab_gap_eV": 4.512, "highest_filled_state_shares": {"Si": 0.0, "O": 0.94, "Hf": 0.05, "Ca": 0.0, "Sr": 0.0}, "lowest_empty_state_shares": {"Si": 0.11, "O": 0.63, "Hf": 0.1, "Ca": 0.1, "Sr": 0.06}, "threshold_shift_V": -0.848, "largest_force_left_eV_per_angstrom": 0.094, "dopants": {"Ca": {"effective_coordination_number": 4.92, "oxygen_bond_angstrom": 2.356, "share_of_its_oxygens_on_Si": 0.42, "share_of_its_oxygens_on_Hf": 0.71}, "Sr": {"effective_coordination_number": 4.86, "oxygen_bond_angstrom": 2.572, "share_of_its_oxygens_on_Si": 0.27, "share_of_its_oxygens_on_Hf": 0.73}}, "Si_O_Si_bridges": 42, "oxygens_on_one_Si": 12, "O_O_bonds": 0}, "structure_from_the_learned_potentials": {"cell_angstrom": [10.5, 10.5, 29.0], "elements": "Si Si O O Si O O Si O Si Si Si O O O O Si Si O O O O Si O O O O O Si O Si O O O O O Si O Si O Si O O O O O O O O O Si O Si Si Si Si O Si O O O O O Si Si O O O O O O Si O Hf O Hf O O O O O O O O O Hf O Hf Hf O O O O O O Hf Hf O Hf Hf O O O O O O Hf Hf O Hf Hf Hf O O Hf O Hf O O Hf O Hf O O Hf Hf O Hf O O O O O O Hf O O O O Hf O Hf O O O Ca Sr Ca O O Ca Ca O O Ca O O Sr Ca O", "tags": "0110000100011010001011010101101001010110101110000001011100011110110101012221211111212112122112121111211222211121222122222222121122211122112211111111111111111111", "positions_angstrom": [[4.136, 7.156, 6.482], [7.307, 0.186, 13.635], [7.8, 2.812, 11.279], [8.192, 3.64, 8.8], [0.783, 10.255, 6.134], [3.46, 0.611, 9.166], [5.888, 6.121, 8.7], [3.409, 8.075, 11.78], [10.328, 5.417, 8.078], [1.398, 2.364, 6.627], [1.23, 7.497, 6.053], [7.706, 7.662, 13.222], [8.447, 1.128, 14.247], [1.045, 3.868, 6.203], [3.612, 4.831, 10.921], [9.166, 0.664, 8.999], [3.33, 0.616, 7.558], [4.938, 7.411, 9.097], [6.194, 7.444, 13.675], [4.761, 0.127, 7.019], [6.266, 3.387, 13.307], [8.66, 6.784, 14.228], [5.347, 4.935, 7.678], [2.428, 1.707, 11.356], [4.253, 4.158, 8.587], [8.148, 9.3, 13.234], [7.31, 9.97, 7.234], [1.345, 6.164, 9.935], [9.114, 6.878, 11.028], [4.71, 5.647, 6.362], [7.846, 4.123, 10.314], [0.608, 2.029, 8.008], [0.932, 1.259, 5.498], [0.937, 0.16, 9.936], [3.703, 7.352, 8.04], [4.394, 7.506, 10.622], [5.804, 9.42, 7.303], [5.078, 2.564, 10.935], [1.102, 2.614, 11.849], [8.168, 1.87, 6.853], [0.032, 1.4, 9.374], [9.794, 10.191, 6.73], [6.257, 10.259, 14.772], [6.508, 0.861, 12.393], [2.415, 6.778, 12.16], [0.265, 6.257, 5.609], [1.03, 7.616, 7.682], [5.348, 8.243, 6.235], [2.071, 10.156, 7.152], [5.714, 8.797, 8.806], [7.937, 3.423, 7.226], [0.034, 2.473, 10.586], [8.584, 0.428, 7.477], [2.481, 0.358, 10.429], [4.783, 4.001, 10.19], [2.148, 5.483, 11.163], [6.418, 3.913, 7.05], [10.377, 4.962, 6.516], [2.784, 7.264, 5.625], [2.667, 9.442, 11.217], [10.216, 7.518, 12.006], [8.913, 5.237, 10.851], [0.639, 1.958, 13.223], [0.256, 6.779, 8.847], [6.357, 2.448, 12.008], [7.686, 7.332, 11.619], [2.973, 2.084, 6.929], [9.489, 7.468, 9.54], [0.846, 8.879, 5.282], [1.359, 4.264, 11.938], [8.918, 4.305, 6.271], [6.008, 0.337, 18.795], [3.466, 0.369, 23.654], [10.086, 7.367, 22.19], [5.952, 2.118, 21.89], [8.511, 5.647, 19.532], [5.949, 5.616, 21.897], [1.04, 9.122, 18.339], [4.472, 5.563, 17.888], [7.327, 10.37, 19.585], [5.71, 7.362, 16.144], [9.748, 2.084, 17.682], [0.7, 9.115, 21.898], [9.35, 5.418, 17.679], [0.698, 5.618, 21.903], [1.804, 8.95, 16.376], [8.922, 9.11, 17.408], [2.173, 2.118, 23.282], [2.648, 5.35, 16.547], [8.714, 3.866, 23.659], [8.675, 2.122, 21.694], [3.446, 9.709, 15.631], [9.895, 0.247, 19.965], [3.428, 2.124, 21.698], [3.955, 2.623, 17.64], [10.085, 3.867, 22.187], [3.4, 2.129, 19.516], [4.307, 3.91, 20.039], [0.202, 3.899, 18.031], [5.715, 3.746, 17.808], [5.95, 9.116, 21.895], [7.315, 7.287, 18.699], [6.659, 4.235, 16.17], [3.426, 9.115, 21.701], [3.464, 3.867, 23.656], [8.672, 5.616, 21.702], [2.172, 5.616, 23.287], [2.657, 8.775, 19.628], [3.941, 8.52, 13.2], [8.824, 9.034, 19.38], [2.171, 9.116, 23.285], [0.728, 0.72, 18.532], [8.714, 0.37, 23.649], [8.713, 7.367, 23.66], [7.421, 9.115, 23.283], [9.787, 4.041, 19.944], [10.089, 0.367, 22.182], [6.273, 3.866, 23.708], [3.423, 5.616, 21.7], [7.422, 2.118, 23.279], [3.463, 7.366, 23.655], [4.838, 0.368, 22.184], [6.275, 0.369, 23.708], [1.023, 3.865, 23.714], [3.264, 5.757, 19.678], [7.42, 5.616, 23.285], [4.572, 7.403, 20.018], [5.01, 8.769, 14.854], [1.026, 0.368, 23.708], [1.023, 7.369, 23.718], [6.272, 7.368, 23.711], [3.286, 7.993, 17.851], [4.862, 0.644, 19.937], [2.364, 0.332, 19.677], [4.835, 3.867, 22.183], [8.675, 9.113, 21.7], [1.807, 6.948, 15.776], [1.922, 7.146, 20.254], [0.701, 2.119, 21.895], [4.835, 7.365, 22.184], [1.172, 0.484, 16.559], [5.371, 7.633, 18.095], [9.63, 7.322, 20.069], [1.507, 2.56, 18.982], [7.048, 4.285, 19.2], [10.499, 9.899, 12.735], [2.667, 2.109, 15.412], [9.51, 0.174, 15.947], [0.469, 9.068, 14.746], [6.424, 1.765, 18.113], [5.542, 5.239, 14.457], [0.541, 6.888, 13.945], [3.657, 4.465, 15.16], [1.848, 5.111, 18.452], [8.258, 7.125, 16.532], [5.504, 9.622, 17.863], [6.286, 4.632, 10.451], [8.361, 3.436, 14.654], [8.248, 2.155, 19.513], [1.154, 3.995, 16.21]]}, "structure_after_r2SCAN": {"cell_angstrom": [10.5, 10.5, 29.0], "elements": "Si Si O O Si O O Si O Si Si Si O O O O Si Si O O O O Si O O O O O Si O Si O O O O O Si O Si O Si O O O O O O O O O Si O Si Si Si Si O Si O O O O O Si Si O O O O O O Si O Hf O Hf O O O O O O O O O Hf O Hf Hf O O O O O O Hf Hf O Hf Hf O O O O O O Hf Hf O Hf Hf Hf O O Hf O Hf O O Hf O Hf O O Hf Hf O Hf O O O O O O Hf O O O O Hf O Hf O O O Ca Sr Ca O O Ca Ca O O Ca O O Sr Ca O", "tags": "0110000100011010001011010101101001010110101110000001011100011110110101012221211111212112122112121111211222211121222122222222121122211122112211111111111111111111", "positions_angstrom": [[4.136, 7.156, 6.482], [7.09, 0.101, 13.55], [7.74, 2.766, 11.253], [8.192, 3.64, 8.8], [0.783, 10.255, 6.134], [3.46, 0.611, 9.166], [5.888, 6.121, 8.7], [3.419, 8.091, 11.777], [10.328, 5.417, 8.078], [1.398, 2.364, 6.627], [1.23, 7.497, 6.053], [7.554, 7.543, 13.241], [8.316, 1.008, 14.073], [1.045, 3.868, 6.203], [3.606, 4.839, 10.936], [9.166, 0.664, 8.999], [3.33, 0.616, 7.558], [4.938, 7.411, 9.097], [6.193, 7.361, 14.057], [4.761, 0.127, 7.019], [6.137, 3.312, 13.28], [8.562, 6.6, 14.112], [5.347, 4.935, 7.678], [2.44, 1.78, 11.276], [4.253, 4.158, 8.587], [7.925, 9.193, 13.21], [7.31, 9.97, 7.234], [1.347, 6.185, 9.932], [8.954, 6.893, 10.974], [4.71, 5.647, 6.362], [7.818, 4.096, 10.319], [0.608, 2.029, 8.008], [0.932, 1.259, 5.498], [0.94, 0.168, 9.949], [3.703, 7.352, 8.04], [4.384, 7.488, 10.61], [5.804, 9.42, 7.303], [5.043, 2.548, 10.87], [1.085, 2.611, 11.794], [8.168, 1.87, 6.853], [0.034, 1.396, 9.371], [9.794, 10.191, 6.73], [6.084, 10.228, 14.746], [6.348, 0.788, 12.287], [2.392, 6.804, 12.146], [0.265, 6.257, 5.609], [1.03, 7.616, 7.682], [5.348, 8.243, 6.235], [2.071, 10.156, 7.152], [5.714, 8.797, 8.806], [7.937, 3.423, 7.226], [0.01, 2.502, 10.541], [8.584, 0.428, 7.477], [2.488, 0.378, 10.437], [4.767, 3.998, 10.184], [2.137, 5.493, 11.163], [6.418, 3.913, 7.05], [10.377, 4.962, 6.516], [2.784, 7.264, 5.625], [2.731, 9.479, 11.221], [10.029, 7.628, 11.905], [8.861, 5.239, 10.832], [0.612, 1.822, 13.089], [0.256, 6.779, 8.847], [6.289, 2.4, 11.974], [7.491, 7.236, 11.62], [2.973, 2.084, 6.929], [9.414, 7.421, 9.472], [0.846, 8.879, 5.282], [1.332, 4.267, 11.912], [8.918, 4.305, 6.271], [5.25, -0.028, 18.378], [2.633, -0.046, 23.434], [9.253, 6.952, 21.97], [5.119, 1.703, 21.67], [7.719, 5.245, 19.328], [5.117, 5.202, 21.677], [0.307, 8.834, 18.085], [3.669, 5.287, 17.703], [6.473, 9.993, 19.309], [4.773, 6.983, 15.978], [8.983, 1.754, 17.444], [-0.132, 8.7, 21.678], [8.532, 4.986, 17.46], [-0.134, 5.203, 21.683], [1.361, 8.809, 16.211], [8.157, 8.657, 17.184], [1.34, 1.703, 23.062], [1.927, 4.952, 16.282], [7.882, 3.451, 23.439], [7.842, 1.708, 21.474], [2.951, 9.664, 15.362], [9.033, -0.172, 19.727], [2.595, 1.709, 21.478], [3.166, 2.348, 17.424], [9.253, 3.452, 21.967], [2.621, 1.729, 19.282], [3.528, 3.494, 19.817], [-0.526, 3.56, 17.838], [4.93, 3.453, 17.621], [5.118, 8.701, 21.675], [6.514, 6.909, 18.554], [5.98, 4.117, 16.111], [2.594, 8.7, 21.481], [2.631, 3.452, 23.436], [7.84, 5.201, 21.482], [1.339, 5.201, 23.067], [1.815, 8.481, 19.477], [4.064, 8.479, 13.153], [7.956, 8.608, 19.132], [1.339, 8.701, 23.065], [-0.071, 0.391, 18.386], [7.882, -0.045, 23.429], [7.88, 6.952, 23.44], [6.588, 8.7, 23.063], [9.007, 3.648, 19.729], [9.256, -0.048, 21.962], [5.44, 3.451, 23.488], [2.59, 5.201, 21.48], [6.59, 1.703, 23.059], [2.63, 6.951, 23.435], [4.006, -0.047, 21.964], [5.443, -0.046, 23.488], [0.19, 3.45, 23.494], [2.472, 5.359, 19.477], [6.588, 5.201, 23.065], [3.775, 6.978, 19.814], [4.72, 8.782, 15.013], [0.193, -0.047, 23.488], [0.19, 6.954, 23.498], [5.44, 6.953, 23.491], [2.73, 8.138, 17.739], [3.99, 0.132, 19.439], [1.455, 0.018, 19.653], [4.002, 3.452, 21.963], [7.842, 8.698, 21.48], [1.454, 6.749, 15.674], [1.13, 6.755, 19.916], [-0.132, 1.704, 21.675], [4.003, 6.95, 21.964], [0.598, 0.257, 16.461], [4.594, 7.281, 17.918], [8.828, 6.928, 19.848], [0.746, 2.221, 18.784], [6.242, 3.894, 19.048], [10.156, 9.989, 12.696], [2.093, 1.729, 15.181], [8.932, -0.338, 15.779], [0.091, 8.914, 14.593], [5.649, 1.451, 17.814], [4.953, 5.04, 14.331], [0.269, 6.782, 13.779], [3.056, 4.098, 14.97], [1.108, 4.741, 18.179], [7.452, 6.686, 16.243], [5.04, 9.275, 17.281], [6.264, 4.626, 10.44], [8.023, 3.235, 15.011], [7.446, 1.766, 19.282], [0.292, 3.766, 15.927]]}, "run_times": ["melt and quench of 2 cells with the learned potential PET-MAD, 64 runs (160 atoms): 1,913 to 5,039 s each on 4 vCPUs (AMD EPYC, Intel Xeon).", "r²SCAN relaxation, 128 runs (160 atoms): 140 to 830 s each on 16 vCPUs (AMD EPYC, Intel Xeon).", "HSE06 single point, 4 runs (160 atoms): 437 to 638 s each on 16 vCPUs (AMD EPYC)."]}